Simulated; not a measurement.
{"formula": "LaSF", "space_group": "P-6m2", "property": "effective masses", "method": {"name": "r²SCAN without spin–orbit coupling or phonons, as the bare bands' conductivity masses, averaged over each edge's carriers at 300 K", "program": "The DFT code and BoltzTraP2 26.3.1", "known_error": "In our tests against HSE06 with spin–orbit coupling, r²SCAN's mean masses were 8% off for the electrons of 12 semiconductors and 13% off for the holes of nine, which were mostly too light."}, "notes": ["A carrier's mass is the harmonic mean over directions.", "The distance to the next band is the least at one k-point, among the states within 0.1 eV of the edge.", "Spin–orbit coupling splits a degenerate valence top, and can make the holes' density-of-states mass lighter.", "The remaining notes are on the crystal's structure and ground state.", "The gap in r²SCAN is typically 20 to 30% too narrow, by our tests."], "caution": "The crystal's structure or ground state is in some doubt; see the notes after the results.", "values": {"electron_mass_mₑ": 0.47, "electron_masses_by_direction_mₑ": {"in the ab plane": 0.51, "along c": 0.41}, "electron_density_of_states_mass_mₑ": 0.46, "effective_density_of_conduction_states_at_300_K_per_cm3": 7.8e+18, "conduction_bottom_at": "Γ", "distance_to_the_next_conduction_band_eV": 1.69, "hole_mass_mₑ": 1.4, "hole_masses_by_direction_mₑ": {"in the ab plane": 1.5, "along c": 1.2}, "hole_density_of_states_mass_mₑ": 2.4, "effective_density_of_valence_states_at_300_K_per_cm3": 9.4e+19, "valence_top_at": "Γ", "distance_to_the_next_valence_band_eV": 0.0}, "structure": {"cell": {"a": 4.138, "c": 4.03}, "sites": [["La", "1a", 0, 0, 0], ["S", "1d", "1/3", "2/3", 0.5], ["F", "1e", "2/3", "1/3", 0]], "relaxed_in": "r²SCAN", "starting_structure": "a calculated one from the Alexandria database"}, "ground_state": {"method": "r²SCAN", "program": "dft", "energy_above_hull_meV_per_atom": 70, "magnetic_order": "none"}, "notes_on_the_results": {"notes": ["Two bands meet at the valence top, to within 5 meV.", "The remaining notes are on the crystal's structure and ground state.", "The crystal lies 70 meV per atom above another structure of this formula, a measured one (COD 1521890) in space group P4/nmm."]}, "run_times": {"this_property": ["r²SCAN single point with band energies, 6 runs (3 atoms, 6×6×6 k-mesh): from 4 s (bands at 38 k-points) to 7 s (bands at 320 k-points) on 4 vCPUs (Intel Xeon), summing to 35 s.", "BoltzTraP2, band interpolation and Boltzmann transport (3 atoms, 4 bands, 189 irreducible k-points): 25 s on 4 vCPUs (AMD EPYC).", "Together these used 4.0 vCPU-minutes."]}}